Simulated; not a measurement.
{"formula": "NaLiCdBr4", "space_group": "Imma", "property": "barrier to an ion's migration", "of": {"ion": "Li", "charge": 1, "mechanism": "vacancy", "path": "the easiest"}, "method": {"name": "HSE06 in a supercell, on paths from nudged elastic bands in the learned potential PET-MAD", "program": "The DFT code, with UPET 0.3.1 and ASE 3.30 for the paths", "known_error": "In our tests on 21 barriers of charged defects in insulators, nearly all of them vacancies, HSE06 missed the measured one by 0.16 eV on average and was too low in 17, where r²SCAN missed by 0.13 eV."}, "notes": ["The barrier is the least energy, above the lowest form of one isolated vacancy, at which the hops that were found join into an endless path. The energy to make the vacancy, its binding to other defects, and zero-point motion are left out.", "The supercell has 56 atoms and repeats every 11.5 Å, with the crystal's lattice held. The vacancy is made by removing Li⁺, against a uniform background charge, so no polaron goes with it. The lattice is r²SCAN+rVV10's, and HSE06's own could give another barrier. Nothing is added to HSE06 for the dispersion forces that the ground state's method has. The potential has no notion of charge, so its own energies may be those of another charge.", "The potential's own figures, the hops' lengths, the neighbours at the saddle and the size corrections come from structures that the learned potential PET-MAD relaxed and DFT didn't. The potential was trained on r²SCAN, and has no notion of charge.", "Each energy has its own size correction, for the strain between the defect and its periodic copies, which the potential finds in a cell of 280 atoms.", "HSE06 samples the supercell's whole zone with one special k-point.", "The search follows a limited number of forms and hops, and can miss a lower path.", "Fixed settings of the search for hops, unless a run says otherwise: BFGS relaxes the defect's forms to 0.015 eV/Å or for 150 steps, whichever comes first. Each hop is first relaxed halfway along, in up to 5 of the roomiest ways past the atoms in between. Only hops that may bear on a barrier, and a few more, get a band, by one of those ways. Another way gets one only if its middle lies below that band's top, so a lower way can be missed. A band starts with 5 to 9 images between its ends, and has springs of 1 eV/Å² and the improved tangent. FIRE moves it to 0.3 eV/Å or for 25 steps, and then, with its top image climbing and looser limits for the others, to 0.04 eV/Å or for 80 steps. A band that passes a resting place is split there. A top image that hasn't settled is then moved on its own, by BFGS. A hop is given up if its ends relax to other places, if over 0.12 eV/Å is left on its top image, or if an atom jumps over 2.2 Å between images. In a larger cell BFGS relaxes each form and saddle to 0.01 eV/Å or for 110 steps, with a saddle kept from moving along its unstable mode, or along its band if none is found. It counts as lost there if its fastest atom's distance to one of its 4 nearest neighbours changes by over 0.3 Å. Any band still running 120 minutes into the search is stopped, and so is any relaxation at 180 minutes.", "Fixed settings of the denser bands in PET-MAD: up to 12 hops that still have no saddle, and may decide the easiest path or the barrier that was asked for, get such bands from two starts, and keep the lower. Those have 7 to 35 images between their ends, whatever number the run has set, and springs of 5 eV/Å². FIRE moves them whole for up to 250 steps, and only then do their top images climb, by BFGS. They are given up 220 minutes into the search, and in this potential the search's other two limits on time are 180 minutes longer than usual.", "Fixed settings of DFT's correction of a hop: it takes up to 10 quasi-Newton steps, which start from the potential's force constants and move no atom over 0.2 Å. They end once the next is predicted to change the energy by under 0.02 eV, or 0.06 after the last that is allowed, and that change is added. A saddle whose first forces reach 0.15 eV/Å (rms) is also tested by a step off it, if any step is left. HSE06 takes its own such steps after the semilocal functional's, from that one's geometry and force constants wherever it has settled the cell.", "The remaining notes are on the crystal's structure and ground state.", "The gap of a halide in r²SCAN+rVV10 is typically 25 to 35% too narrow, by our tests."], "caution": "Some of these results are doubtful; see the notes after them.", "values": {"barrier_eV": 0.17, "path_crosses_the_crystal": "along a", "hops_calculated_in_DFT": [{"between": "the split vacancy and the split vacancy", "atoms_move_in_step": false, "atoms_move_by_Å": [2.37, 2.37], "saddle_above_the_lowest_form_eV": 0.17}], "energy_above_the_lowest_form_eV": {"the form that turned up along a path": 0.0, "the split vacancy": 0.11}, "neighbours_of_the_ion_that_moves_farthest": {"at_the_limiting_saddle": "3 Br at 2.45 to 2.49 Å", "nearest_other_atom_there": "Br at 3.21 Å", "nearest_Br_there_had_they_not_moved": "2.39 to 2.45 Å", "nearest_Br_when_it_is_on_its_lattice_site": "4 at 2.50 to 2.61 Å"}, "size_correction_in_the_barrier_eV": 0.04, "by_the_learned_potential_alone": {"barrier_eV": 0.18, "energies_along_the_limiting_hop_without_size_correction_eV": [0.09, 0.14, 0.13, 0.08, 0.04, 0.0, 0.04, 0.07, 0.12, 0.14, 0.09], "limiting_hop_bows_by_Å": 0.1}}, "structure": {"cell": {"a": 8.073, "b": 8.211, "c": 11.433}, "sites": [["Na", "4c", 0.25, 0.25, 0.25], ["Li", "4e", 0, 0.25, 0.6402], ["Cd", "4a", 0, 0, 0], ["Br", "8h", 0, 0.0029, 0.2382], ["Br", "8i", 0.2413, 0.25, 0.9965]], "relaxed_in": "r²SCAN+rVV10", "starting_structure": "a calculated one from the Alexandria database"}, "ground_state": {"method": "r²SCAN+rVV10", "program": "dft", "energy_above_hull_meV_per_atom": 22, "magnetic_order": "none"}, "notes_on_the_results": {"notes": ["As the potential relaxes it, without DFT, the vacancy can rest in several forms. The lowest turned up only along one of the paths, and is spread out, with 2 Li atoms off their sites in place of 3, whose sites span 8.07 Å. Another, which is 0.13 eV higher, is split, with one Li between two empty sites that lie 4.75 Å apart (that Li has 6 Br at 2.77 to 2.83 Å and 4 Cd at 4.00 to 4.05 Å). Another, which is 0.34 eV higher, is on a single site.", "For the lowest vacancy, the limiting saddle and the other form, DFT's energy is that of a structure which the potential relaxed and DFT didn't, since DFT's forces on it were already small.", "In the potential, and before any correction for the cell's size, the limiting hop has a resting place on the way, 0.14 eV below the saddle.", "For comparison, r²SCAN+rVV10 by the DFT code puts the limiting saddle 0.20 eV above the same form of the vacancy, with the same correction for the cell's size, where HSE06 has 0.17. r²SCAN+rVV10's forces were already small for the vacancy and the saddle, which it left as the potential had relaxed them.", "On the vacancy and the saddle as the potential had relaxed them, HSE06 found forces of 0.04 and 0.04 eV/Å (rms), for which the change from relaxing, under 0.02 eV, was only estimated.", "Of 6 candidate hops, the potential has a finished band for each. With no correction for the cell's size, it has the limiting hop's top at 0.14 eV. The lowest hops that this calculation left to the potential are one from the split vacancy to the plain vacancy, of 2.37 Å, with its top at 0.29 eV; one from the split vacancy to the split vacancy, in which 3 atoms move, but not in step, by 5.21, 2.38 and 2.37 Å, at 0.37 eV; another from the split vacancy to the split vacancy, in which 3 atoms move, but not in step, by 5.21, 2.38 and 2.37 Å, at 0.39 eV.", "HSE06's barrier was sought only for the easiest path. In the semilocal functional, the easiest path takes 0.20 eV, and joining hops into one network in all three directions takes 0.43 eV, by a calculation that rests partly on structures which only the potential relaxed.", "To the potential this lattice is squeezed, with a mean pressure of 0.5 GPa, which can shift its own values.", "In the supercell the potential has 0.14 eV for the saddle that limits its own easiest path, and on the same structures, with no atom moved, a second potential, PET-OMat, has 0.17 eV."]}, "run_times": {"this_property": ["HSE06 single point, 4 runs: from 7 s (14 atoms, 2×2×2 k-mesh) to 1.9 min (55 atoms, 1 k-point, charged cell) on 16 vCPUs (Intel Xeon), summing to 4.7 min.", "r²SCAN+rVV10 single point, 4 runs: from 10 s (14 atoms, 2×2×2 k-mesh) to 26 s (55 atoms, 1 k-point, charged cell) on 4 vCPUs (Intel Xeon), summing to 88 s.", "The learned potential PET-MAD, relaxations and nudged elastic bands for a vacancy's hops, then single points of the smaller cell in PET-OMat (55 atoms, at least 6 paths, minima and saddles relaxed again with 279 atoms): 2.1 min on 16 vCPUs (AMD EPYC).", "The learned potential PET-MAD, finite-difference Hessian to precondition DFT's steps, 3 runs (55 atoms): 48 to 50 s each on 4 vCPUs (AMD EPYC), summing to 2.5 min.", "Together these used 2.1 vCPU-hours."]}}